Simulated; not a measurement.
{"property": "formation energy and charge levels of a defect in a 2D semiconductor or insulator", "host": "monolayer MoS₂ (2H) under 4% biaxial tension", "formula": "MoS2", "defect": "an adatom of S", "symbol": "S_ad", "series": ["Adatoms on monolayer MoS₂ under 4% biaxial tension, with what is put in changing", "S_ad in monolayer MoS₂, with the biaxial strain changing"], "method": "Plane-wave PAW DFT in our DFT code, on a free-standing monolayer that repeats only in its plane, with no symmetry and no vibrations. r²SCAN+rVV10 made 90 rough relaxations in a cell of 48 sites at one k-point, from different sites, remade bonds, random moves and net spins, and from the lowest neutral shapes among 120 relaxations in the learned potential PET-MAD and in another. r²SCAN+rVV10 relaxed the lowest few at each charge in the main cell of 108 sites at Γ, and HSE06, which has no dispersion here, relaxed the lowest few of those, and each charge's shape at the next. r²SCAN+rVV10 also tried HSE06's lowest. rev-vdW-DF2 relaxed only r²SCAN+rVV10's lowest, or failing that HSE06's. Each of these three functionals has its own lattice, which is strained and held. Forces were brought under 0.025 eV/Å. The charges from −2 to +2 were tried. The screened hybrid is a single point on HSE06's structure. It is r²SCAN with a share of exact exchange that follows the sheet's calculated screening, from 5% at short range to 100% at long range. Spin–orbit coupling is only in the values that name it, which are single points with any moment along the normal. Each listed charge's lowest state in the main cell was tested by our DFT code's search for lower electronic states. A charged cell is corrected to a lone defect by our own form of the dielectric-slab correction (after Komsa and others, Phys. Rev. X 4, 031044), with r²SCAN+rVV10's static polarisabilities and the far atoms' potentials.", "lab_check_and_known_error": "This kind missed its lab check for levels, sites and ionisation energies, and passed it for the type of doping. The levels were measured by tunnelling in Mo and W dichalcogenides on substrates, while these sheets are free, and are themselves uncertain by 0.1 to 0.35 eV. With spin–orbit shifts added, HSE06's one-electron levels missed 21 measured depths by 0.30 eV on average (14% of the gap, against a mark of 10%), mostly by being shallower, and ordered 87% of clearly different pairs rightly. Its charge transition levels missed 12 by 0.29 eV (15%), the screened hybrid's by 0.27 (14%), and both ordered only 55% rightly. HSE06 had the measured type of doping in 24 of 26 cases, and the site, shape or spin in 10 of 14, some of them measured on thicker crystals, and two hosts' ionisation energies missed by 3% on average. Before doubtful measurements were set aside those were 25 of 29, 10 of 15 and, for three hosts, 6%. No formation energy was checked against a measurement. In r²SCAN+rVV10, and mostly in Mo and W dichalcogenides, a cell about twice as large moved formation energies and levels by 0.02 eV on average (under 1% of the mean energy or gap), though a shallow carrier's can move by 0.2. In that functional VASP repeated 49 formation energies to 0.02 eV on average (0.7% of their mean size), and 99 levels to under 0.01 eV (0.3% of the gap). In 59 cases from across this kind, a search with three times the starts found an HSE06 state that was over 0.1 eV lower (4% of a typical gap) at 10 of 195 charges, by up to 0.85 eV, though at none in a Mo or W dichalcogenide.", "definitions": "A defect counts as named while its guests stay near their sites and no other atom leaves its own by most of a bond. Other defects of the same atoms, such as swaps, weren't searched in full. Charge transition levels are thermodynamic, between the lowest shapes and spins found at each charge, and include the weakly screened energy of charging a sheet in vacuum. Of the band gaps, only the screened hybrid's and G₀W₀'s have that energy too, so a level just beyond another method's edge (a negative depth) can be inside a free sheet's gap. The screened hybrid's depths can be a few tenths of an eV too large, as its gap is mostly wider than G₀W₀'s and lacks spin–orbit coupling. A substrate or a dielectric would narrow the gap, and make donors and acceptors shallower. A carrier spreads over the cell if its mean weight on the outer half of the atoms is over 60% of that on all. A charge that is only such a carrier isn't counted, and a method that doesn't hold a charge has no value for its levels. A defect that is positive at mid-gap acts as a donor, and one that is negative as an acceptor, while a neutral one may still be a deep trap. There two charges are given where a level lies within 0.1 eV, and a neutral defect's spread carrier counts as given up. The screening length is 2π times the in-plane polarisability. One-electron levels are Kohn–Sham eigenvalues above that method's valence band, aligned by the far atoms with no charge correction. They're among the ten bands on either side of the last filled one, less those that spread over the cell. Without spin or spin–orbit coupling each holds two electrons. HSE06's solid reservoirs have r²SCAN+rVV10's cells, which are scaled to its own minimum unless they hold layers, chains or molecules. In a limit that is rich in one of the host's elements, the monolayer sets the other's, and no further compound is considered. A method in which the monolayer is unstable against its elements has no such limits. Heights count from the bent sheet, and nearest atoms are in Å from the defect's middle, with z along the normal. Moments are Hirshfeld's. A small v is a vacancy.", "notes": ["At the charge +2, r²SCAN+rVV10 didn't hold a further hole at the defect.", "At the charge +1, r²SCAN+rVV10 didn't hold a further hole at the defect.", "At the charge -1, r²SCAN+rVV10 didn't hold a further electron at the defect.", "At the charge -2, r²SCAN+rVV10 didn't hold a further electron at the defect."], "host_values": {"lattice_constants_Å": {"HSE06": [3.276], "r²SCAN+rVV10": [3.299], "rev-vdW-DF2": [3.297]}, "bonds_in_HSE06_Å": {"Mo–S": [2.42]}, "band_gap_eV": {"HSE06": 1.29, "screened hybrid": 1.76, "r²SCAN+rVV10": 0.88, "rev-vdW-DF2": 0.9, "r²SCAN+rVV10 with spin–orbit coupling": 0.88}, "valence_band_from_the_vacuum_eV": {"HSE06": -6.16, "screened hybrid": -6.36, "r²SCAN+rVV10": -5.9, "rev-vdW-DF2": -5.94, "r²SCAN+rVV10 with spin–orbit coupling": -5.9}, "static_screening_length_in_r²SCAN+rVV10_Å": 46.4, "formation_energy_eV_per_formula_unit": {"HSE06": -2.77, "r²SCAN+rVV10": -2.63, "rev-vdW-DF2": -2.54}}, "formation_energy_when_neutral_eV": {"from α-S": {"HSE06": 1.08, "r²SCAN+rVV10": 0.98, "rev-vdW-DF2": 0.97}, "Mo-rich": {"HSE06": 2.47, "r²SCAN+rVV10": 2.29, "rev-vdW-DF2": 2.24}, "S-rich": {"HSE06": 1.08, "r²SCAN+rVV10": 0.98, "rev-vdW-DF2": 0.97}}, "energy_released_as_the_free_neutral_atom_joins_the_sheet_eV": {"HSE06": 1.74, "r²SCAN+rVV10": 2.09, "rev-vdW-DF2": 2.18}, "charge_with_the_Fermi_level_at_mid_gap": {"HSE06": "0", "screened hybrid": "0", "r²SCAN+rVV10": "0", "rev-vdW-DF2": "0"}, "charges_stable_within_the_gap": {"HSE06": [0], "screened hybrid": [0]}, "charge_transition_levels": [], "agreement_of_the_methods": "HSE06, r²SCAN+rVV10 and rev-vdW-DF2 agree on the sign of the formation energy from the elements, and span 0.11 eV, or 10% of the largest. HSE06, screened hybrid, r²SCAN+rVV10 and rev-vdW-DF2 agree on its charge at mid-gap.", "states": [{"charge": 0, "method": "HSE06", "net_spin_μB": 0, "structure": "One S lies 1.88 Å beyond the sheet's outer plane of atoms, in line with a site of S along the normal, with 1 S at 1.93 Å.", "Bader_charges_e": ["S -0.14"], "one_electron_levels_in_the_gap_eV": {"HSE06": [], "r²SCAN+rVV10 with spin–orbit coupling": []}, "nearest_atoms": ["S 0.00 0.00 3.38", "S 0.00 0.00 1.45", "S 1.65 2.84 1.50", "S 3.28 0.01 1.50", "S -1.65 2.84 1.50", "S -3.28 0.01 1.50", "S 1.63 -2.84 1.50", "S -1.64 -2.84 1.50"]}], "lowest_neutral_shapes_of_the_search": [{"method": "r²SCAN+rVV10, roughly, in the small cell", "above_the_lowest_eV": 0.0, "net_spin_μB": 0, "structure": "One S lies 1.89 Å beyond the sheet's outer plane of atoms, in line with a site of S along the normal, with 1 S at 1.93 Å."}, {"method": "r²SCAN+rVV10, roughly, in the small cell", "above_the_lowest_eV": 1.11, "net_spin_μB": 0, "structure": "One S lies 0.90 Å beyond the sheet's outer plane of atoms, with 1 S at 1.99 Å and 1 Mo at 2.50 Å. Of the host's atoms, these have drawn apart: Mo–S from 2.44 to 3.40 Å."}], "run_times": ["r²SCAN+rVV10 single point in our DFT code (48 atoms): 20 s on 4 vCPUs (AMD EPYC).", "r²SCAN+rVV10 rough relaxations of the search, up to eight in turn, in our DFT code, 16 runs (49 atoms): 100 to 1,870 s each on 4 vCPUs (AMD EPYC, Intel Xeon).", "relaxations with a learned potential, and not DFT (49 atoms): 6 s on one shared H100.", "relaxations with the learned potential PET-MAD, and not DFT (49 atoms): 107 s on 16 vCPUs (AMD EPYC).", "r²SCAN+rVV10 single point in our DFT code, 3 runs (108 to 109 atoms): 23 to 29 s each on 16 vCPUs (AMD EPYC).", "r²SCAN+rVV10 relaxation in our DFT code, 13 runs (109 atoms): 43 to 391 s each on 16 vCPUs (AMD EPYC, AMD EPYC 9755, Intel Xeon, Intel Xeon 6975P-C).", "HSE06 single point in our DFT code (108 atoms): 11 s on one H200.", "HSE06 relaxation in our DFT code (109 atoms): 14 s on one H100.", "HSE06 search for a lower electronic state in our DFT code (109 atoms): 49 s on one H100.", "r²SCAN+rVV10 search for a lower electronic state in our DFT code (109 atoms): 235 s on 16 vCPUs (AMD EPYC).", "screened hybrid single point in our DFT code (108 atoms): 22 s on one H200.", "screened hybrid single point with a search for a lower electronic state in our DFT code (109 atoms): 50 s on one H100.", "rev-vdW-DF2 single point in our DFT code (108 atoms): 31 s on 16 vCPUs (AMD EPYC).", "rev-vdW-DF2 relaxation with a search for a lower electronic state in our DFT code (109 atoms): 64 s on 16 vCPUs (AMD EPYC).", "r²SCAN+rVV10 spin–orbit single point in our DFT code (108 atoms): 16 s on one H200.", "r²SCAN+rVV10 spin–orbit single point with a search for a lower electronic state in our DFT code (109 atoms): 17 s on one H100."]}